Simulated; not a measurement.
{"formula": "Sc2GeAs", "space_group": "Cmcm", "property": "electric field gradients and quadrupole couplings", "method": {"name": "r²SCAN", "program": "dft", "known_error": "In our tests on 74 crystals, 83 quadrupole couplings of various elements lay typically 10% from the measured ones, and within 25% four times in five, though small ones can be far off."}, "notes": ["The gradients are for atoms at rest. Vzz is the tensor's principal value of largest size. A coupling is the size of eQVzz/h, for the isotope's tabulated quadrupole moment Q (Stone, IAEA, INDC(NDS)-0833, 2021). A site's number counts its element's sites in the structure's order."], "caution": "Some of these results are doubtful; see the notes after them.", "values": {"sites": {"Sc1": {"Vzz_1e21_V_per_m2": -1.02, "asymmetry": 0.02, "isotope": "45Sc", "quadrupole_coupling_size_MHz": 5.43, "highest_NQR_line_MHz": 1.16}, "Sc2": {"Vzz_1e21_V_per_m2": 0.75, "asymmetry": 0.04, "isotope": "45Sc", "quadrupole_coupling_size_MHz": 3.97, "highest_NQR_line_MHz": 0.851}, "Ge": {"Vzz_1e21_V_per_m2": -10.8, "asymmetry": 0.36, "isotope": "73Ge", "quadrupole_coupling_size_MHz": 51.0, "highest_NQR_line_MHz": 8.41}, "As": {"Vzz_1e21_V_per_m2": -3.57, "asymmetry": 0.06, "Vzz_axis": "along b (towards a neighbouring Sc)", "isotope": "75As", "quadrupole_coupling_size_MHz": 26.8, "highest_NQR_line_MHz": 13.4}}}, "structure": {"cell": {"a": 3.963, "b": 21.095, "c": 3.81}, "sites": [["Sc", "4c", 0, 0.0634, 0.25], ["Sc", "4c", 0, 0.315, 0.25], ["Ge", "4c", 0, 0.4555, 0.25], ["As", "4c", 0, 0.1874, 0.25]], "relaxed_in": "r²SCAN", "starting_structure": "a calculated one from the Alexandria database"}, "ground_state": {"method": "r²SCAN", "program": "dft", "energy_above_hull_meV_per_atom": 12, "magnetic_order": "none"}, "notes_on_the_results": {"notes": ["By Löwdin's projections, As's p orbital along the axis of Vzz holds 1.39 electrons, and the two across it 1.38 each on average. These counts move charge from anions to cations, so they compare only between sites with like neighbours, and to about 0.03 electron. In our tests an imbalance of under 0.2 electron followed the gradient poorly.", "At Sc1, Sc2 and Ge, a coarser mesh of k-points may change the gradient by up to a quarter, or by 0.04 × 10²¹ V/m² where it is small."]}, "run_times": {"this_property": ["r²SCAN single point with electric field gradients, 2 runs (8 atoms): 16 s (1,152 k-points) and 25 s (2,700 k-points) on 16 vCPUs (AMD EPYC).", "r²SCAN single point (8 atoms, 640 k-points): 37 s on 4 vCPUs (AMD EPYC).", "Together these used 13 vCPU-minutes."]}}